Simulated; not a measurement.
{"formula": "Cr2P3TeO12", "space_group": "Cc", "property": "electric field gradients and quadrupole couplings", "method": {"name": "r²SCAN+U (U = 1 eV on Cr)", "program": "dft", "known_error": "In our tests on 74 crystals, none a known magnet or with a U, 83 quadrupole couplings lay typically 10% from the measured ones, but small ones can be far off, and in four salts with nearly degenerate d orbitals Fe's Mössbauer splittings were mostly 1.6 to 3 times too large."}, "notes": ["The gradients are for atoms at rest. Vzz is the tensor's principal value of largest size. A coupling is the size of eQVzz/h, for the isotope's tabulated quadrupole moment Q (Stone, IAEA, INDC(NDS)-0833, 2021). A site's number counts its element's sites in the structure's order.", "Spin–orbit coupling is left out, which can move the gradients at and beside Te. In our tests it moved some heavy elements' by next to nothing, and Bi's in Bi₂Se₃ by over half.", "The gradients are those of the magnetic state, whose order, uneven filling of the orbitals or slight distortion can give a site a gradient or an asymmetry that the structure's symmetry forbids. Where it makes a site's atoms differ, the largest is given. An NQR line leaves out the hyperfine field of that order, which would split it.", "The remaining notes are on the crystal's structure and ground state.", "In our tests on oxides, the gap in r²SCAN with a U missed measured ones by 0.5 eV on average, and was about as often too wide as too narrow.", "With spin–orbit coupling a gap in r²SCAN+U is usually too narrow, so it needn't be nearer the real one than the gap without.", "r²SCAN+U can choose the wrong magnetic order, or give one to a crystal that really has none."], "caution": "Some of these results are doubtful; see the notes after them.", "values": {"sites": {"Cr1": {"Vzz_1e21_V_per_m2": -1.65, "asymmetry": 0.72, "isotope": "53Cr", "quadrupole_coupling_size_MHz": 5.98, "highest_NQR_line_MHz": 3.24}, "Cr2": {"Vzz_1e21_V_per_m2": -0.44, "asymmetry": 0.94, "isotope": "53Cr", "quadrupole_coupling_size_MHz": 1.6, "highest_NQR_line_MHz": 0.912}, "P1": {"Vzz_1e21_V_per_m2": 4.39, "asymmetry": 0.29}, "P2": {"Vzz_1e21_V_per_m2": 3.88, "asymmetry": 0.17}, "P3": {"Vzz_1e21_V_per_m2": 1.28, "asymmetry": 0.62}, "Te": {"Vzz_1e21_V_per_m2": -101, "asymmetry": 0.1}, "O1": {"Vzz_1e21_V_per_m2": -12.0, "asymmetry": 0.89, "Vzz_axis": "at 88° to its shortest bond (to P)", "isotope": "17O", "quadrupole_coupling_size_MHz": 7.44, "highest_NQR_line_MHz": 2.0}, "O2": {"Vzz_1e21_V_per_m2": 10.4, "asymmetry": 0.25, "Vzz_axis": "towards a neighbouring P", "isotope": "17O", "quadrupole_coupling_size_MHz": 6.45, "highest_NQR_line_MHz": 1.91}, "O3": {"Vzz_1e21_V_per_m2": 9.92, "asymmetry": 0.38, "Vzz_axis": "towards a neighbouring P", "isotope": "17O", "quadrupole_coupling_size_MHz": 6.14, "highest_NQR_line_MHz": 1.79}, "O4": {"Vzz_1e21_V_per_m2": 9.71, "asymmetry": 0.45, "Vzz_axis": "towards a neighbouring P", "isotope": "17O", "quadrupole_coupling_size_MHz": 6.01, "highest_NQR_line_MHz": 1.74}, "O5": {"Vzz_1e21_V_per_m2": 10.8, "asymmetry": 0.2, "Vzz_axis": "towards a neighbouring P", "isotope": "17O", "quadrupole_coupling_size_MHz": 6.67, "highest_NQR_line_MHz": 1.99}, "O6": {"Vzz_1e21_V_per_m2": 9.48, "asymmetry": 0.92, "Vzz_axis": "towards a neighbouring P", "isotope": "17O", "quadrupole_coupling_size_MHz": 5.87, "highest_NQR_line_MHz": 1.57}, "O7": {"Vzz_1e21_V_per_m2": 10.5, "asymmetry": 0.18, "Vzz_axis": "towards a neighbouring P", "isotope": "17O", "quadrupole_coupling_size_MHz": 6.51, "highest_NQR_line_MHz": 1.94}, "O8": {"Vzz_1e21_V_per_m2": 9.86, "asymmetry": 0.48, "Vzz_axis": "towards a neighbouring P", "isotope": "17O", "quadrupole_coupling_size_MHz": 6.11, "highest_NQR_line_MHz": 1.76}, "O9": {"Vzz_1e21_V_per_m2": -11.5, "asymmetry": 0.74, "Vzz_axis": "at 89° to its shortest bond (to P)", "isotope": "17O", "quadrupole_coupling_size_MHz": 7.14, "highest_NQR_line_MHz": 1.97}, "O10": {"Vzz_1e21_V_per_m2": -9.88, "asymmetry": 0.78, "Vzz_axis": "at 90° to its shortest bond (to P)", "isotope": "17O", "quadrupole_coupling_size_MHz": 6.11, "highest_NQR_line_MHz": 1.68}, "O11": {"Vzz_1e21_V_per_m2": 9.84, "asymmetry": 0.75, "Vzz_axis": "towards a neighbouring P", "isotope": "17O", "quadrupole_coupling_size_MHz": 6.09, "highest_NQR_line_MHz": 1.68}, "O12": {"Vzz_1e21_V_per_m2": 10.8, "asymmetry": 0.17, "Vzz_axis": "towards a neighbouring P", "isotope": "17O", "quadrupole_coupling_size_MHz": 6.7, "highest_NQR_line_MHz": 2.0}}}, "structure": {"cell": {"a": 14.691, "b": 8.459, "c": 8.726, "beta": 122.79}, "sites": [["Cr", "4a", 0, 0.2469, 0], ["Cr", "4a", 0.2047, 0.2514, 0.6169], ["P", "4a", 0.1018, 0.4592, 0.8013], ["P", "4a", 0.2405, 0.115, 0.2896], ["P", "4a", 0.462, 0.3851, 0.8219], ["Te", "4a", 0.3608, 0.2348, 0.0747], ["O", "4a", 0.0128, 0.3423, 0.7962], ["O", "4a", 0.0342, 0.45, 0.1254], ["O", "4a", 0.0578, 0.181, 0.4963], ["O", "4a", 0.1476, 0.188, 0.1171], ["O", "4a", 0.1589, 0.45, 0.4772], ["O", "4a", 0.187, 0.3486, 0.8066], ["O", "4a", 0.2472, 0.1523, 0.4637], ["O", "4a", 0.2489, 0.0628, 0.7742], ["O", "4a", 0.3438, 0.1921, 0.3013], ["O", "4a", 0.3613, 0.3076, 0.8077], ["O", "4a", 0.4548, 0.4344, 0.3367], ["O", "4a", 0.4607, 0.3551, 0.6499]], "relaxed_in": "r²SCAN+U (U = 1 eV on Cr)", "starting_structure": "a calculated one from the Materials Project"}, "ground_state": {"method": "r²SCAN+U", "program": "dft", "energy_above_hull_meV_per_atom": 94, "magnetic_order": "ferrimagnetic"}, "notes_on_the_results": {"notes": ["By Löwdin's projections, O1's p orbital along the axis of Vzz holds 1.86 electrons, and the two across it 1.59 each on average; O12's p orbital along the axis of Vzz holds 1.54 electrons, and the two across it 1.80 each on average; O9's p orbital along the axis of Vzz holds 1.86 electrons, and the two across it 1.59 each on average. These counts move charge from anions to cations, so they compare only between sites with like neighbours, and to about 0.03 electron. In our tests such counts followed large changes of a gradient, but not always those of about 10%.", "Where the asymmetry is near 1, Vzz's sign and axis say little.", "The remaining notes are on the crystal's structure and ground state.", "The crystal's relaxation began in space group R-3c with 36 atoms in the primitive cell, and didn't keep that symmetry.", "The ground state's band edges weren't searched for again with spin–orbit coupling, so its gap with that may be too wide."]}, "run_times": {"this_property": ["r²SCAN+U single point with electric field gradients (36 atoms, 100 k-points, spin-polarised): 61 s on 16 vCPUs (AMD EPYC).", "r²SCAN+U single point (36 atoms, 100 k-points, spin-polarised): 3.0 min on 16 vCPUs (Intel Xeon).", "Together these used 64 vCPU-minutes."]}}